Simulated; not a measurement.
{"formula": "Ru2TiSn", "space_group": "Fm-3m", "property": "relaxed structure and ground state", "method": {"name": "PBE0", "program": "dft", "in_general": "The crystal is relaxed with density functional theory in a plane-wave PAW code, using PBE0, a hybrid functional with a quarter of exact exchange, with spin. DFT starts from a learned potential's guess (PET-MAD or PET-OMat) where that lies near the starting structure, and from the starting structure too where the guess goes far. A few collinear magnetic orders are tried wherever a moment survives, and the relaxation keeps the starting symmetry unless such an order lowers it. All this is at 0 K, for perfectly ordered crystals, without zero-point energy, spin–orbit coupling, a Hubbard U or long-range dispersion forces. Here r²SCAN relaxes each crystal first and searches its magnetic orders. PBE0 then relaxes it again on a coarser k-mesh, and its energy is corrected to the usual mesh by the change that r²SCAN shows between the two. In HSE06, where we tested it, that leaves an error of about 2 meV per atom in an insulator, and up to 20 in a metal. Where both functionals give a crystal no moments and a gap of over 0.15 eV, and r²SCAN shows that the coarser mesh displaces its structure, that is corrected in the same way.", "caveats": ["PBE0 is meant for wide gaps. In our tests, those that it put under 5 eV were 0.5 eV too wide on average, though ZnO's and AgCl's were a little too narrow."]}, "values": {"volume_Å3_per_atom": 15.06, "density_g_per_cm3": 10.16, "band_gap_eV": 1.3, "least_direct_gap_eV": 1.3, "magnetic_order": "none"}, "structure": {"cell": {"a": 6.223}, "sites": [["Ru", "8c", 0.25, 0.25, 0.25], ["Ti", "4a", 0, 0, 0], ["Sn", "4b", 0.5, 0.5, 0.5]], "relaxed_in": "PBE0", "starting_structure": "a calculated one from the Materials Cloud three-dimensional crystals database, as copied in the data set Massive Atomic Diversity", "before_relaxation": {"space_group": "Fm-3m", "cell": {"a": 6.216}, "sites": [["Ru", "8c", 0.25, 0.25, 0.25], ["Ti", "4a", 0, 0, 0], ["Sn", "4b", 0.5, 0.5, 0.5]]}}, "notes_on_the_results": {"notes": ["Relaxed Ru₂TiSn: space group Fm-3m, 4 atoms in the primitive cell, 15.06 Å³ per atom, 10.16 g/cm³", "Neighbours: Ru has 4 Sn at 2.69 Å, 4 Ti at 2.69 Å and 6 Ru at 3.11 Å. Ti has 8 Ru at 2.69 Å and 6 Sn at 3.11 Å. Sn has 8 Ru at 2.69 Å and 6 Ti at 3.11 Å.", "Formation energy: −0.898 eV per atom, from hcp Ru (space group P6_3/mmc), ω-Ti (space group P6/mmm; PBE0 puts this form 12 meV per atom lower than hcp Ti) and grey Sn (space group Fd-3m).", "Magnetism: no moments. No lower state with moments came from a search in r²SCAN, or from a start with high spins in PBE0.", "r²SCAN had relaxed the crystal to 15.27 Å³ per atom.", "Band gap (PBE0): 1.30 eV, direct, at Γ. On this structure r²SCAN's gap is 0.14 eV, from Γ to X, and its least direct gap is 0.23 eV. PBE0 is meant for wide gaps. In our tests, those that it put under 5 eV were 0.5 eV too wide on average, though ZnO's and AgCl's were a little too narrow."]}, "run_times": {"this_calculation": ["r²SCAN single point, 7 runs (4 atoms): from 3 s (5×5×5 k-mesh, spin-polarised) to 5 s (9×9×9 k-mesh) on 4 vCPUs, summing to 26 s.", "r²SCAN relaxation (4 atoms, 7×7×7 k-mesh, 4 steps): 4 s on 4 vCPUs (AMD EPYC 9R45).", "PBE0 single point, 3 runs (4 atoms): from 7 s (5×5×5 k-mesh, spin-polarised) to 8 s (5×5×5 k-mesh) on 16 vCPUs, summing to 22 s.", "PBE0 single point (4 atoms, 5×5×5 k-mesh, spin-polarised): 17 s on 16 vCPUs (AMD EPYC).", "PBE0 relaxation (4 atoms, 5×5×5 k-mesh, 4 steps): 10 s on 16 vCPUs (AMD EPYC).", "r²SCAN single point with band energies, 6 runs (4 atoms, 7×7×7 k-mesh): from 4 s (bands at 73 k-points) to 4 s (bands at 6 k-points) on 4 vCPUs (Intel Xeon), summing to 24 s.", "Together these used 17 vCPU-minutes."]}}